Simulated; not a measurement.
{"formula": "Ni2Pt", "space_group": "C2/m", "property": "electric field gradients and quadrupole couplings", "method": {"name": "r²SCAN", "program": "our DFT code", "known_error": "These runs use our DFT code's usual PAW data, as the ground state did."}, "notes": ["The gradients are for atoms at rest. Vzz is the tensor's principal value of largest size. A coupling is the size of eQVzz/h, for the isotope's tabulated quadrupole moment Q (Stone, IAEA, INDC(NDS)-0833, 2021). A site's number counts its element's sites in the structure's order.", "Spin–orbit coupling is left out, which can move the gradients at and beside Pt. In our tests it moved some heavy elements' by next to nothing, and Bi's in Bi₂Se₃ by over half.", "The gradients are those of the magnetic state, whose order, uneven filling of the orbitals or slight distortion can give a site a gradient or an asymmetry that the structure's symmetry forbids. Where it makes a site's atoms differ, the largest is given. An NQR line leaves out the hyperfine field of that order, which would split it.", "The remaining notes are on the crystal's structure and ground state.", "r²SCAN can give a metal moments that are too large, or that the real one lacks, and can choose the wrong order."], "caution": "Some of these results are doubtful; see the notes after them.", "structure": {"cell": {"a": 7.273, "b": 7.377, "c": 5.837, "beta": 108.65}, "sites": [["Ni", "4i", 0.0758, 0, 0.3348], ["Ni", "4i", 0.2492, 0, -0.0044], ["Ni", "8j", 0.1639, 0.2491, 0.663], ["Pt", "4g", 0, 0.2398, 0], ["Pt", "4i", 0.4056, 0, 0.658]], "relaxed_in": "r²SCAN", "starting_structure": "a calculated one from the Alexandria database"}, "values": {"sites": {"Ni1": {"Vzz_1e21_V_per_m2": 1.65, "asymmetry": 0.03, "isotope": "61Ni", "quadrupole_coupling_size_MHz": 6.45, "highest_NQR_line_MHz": 3.23}, "Ni2": {"Vzz_1e21_V_per_m2": -0.8, "asymmetry": 0.41, "isotope": "61Ni", "quadrupole_coupling_size_MHz": 3.12, "highest_NQR_line_MHz": 1.6}, "Ni3": {"Vzz_1e21_V_per_m2": 1.52, "asymmetry": 0.42, "isotope": "61Ni", "quadrupole_coupling_size_MHz": 5.95, "highest_NQR_line_MHz": 3.06}, "Pt1": {"Vzz_1e21_V_per_m2": 4.59, "asymmetry": 0.09, "Vzz_axis": "along a"}, "Pt2": {"Vzz_1e21_V_per_m2": 2.98, "asymmetry": 0.51, "Vzz_axis": "at 13° to its shortest bond (to Ni)"}}}, "ground_state": {"method": "r²SCAN", "program": "our DFT code", "energy_above_hull_meV_per_atom": 19, "magnetic_order": "ferromagnetic"}, "notes_on_the_results": {"notes": ["At Pt2, a coarser mesh of k-points changes the gradient by 6%.", "By Löwdin's projections in our DFT code, Pt1's d orbitals hold 9.06 electrons, and dxy + dx²−y² − (dxz + dyz)/2 − dz² is −0.02, with z along the axis of Vzz; Pt2's d orbitals hold 9.02 electrons, and dxy + dx²−y² − (dxz + dyz)/2 − dz² is −0.04, with z along the axis of Vzz. These counts move charge from anions to cations, so they compare only between sites with like neighbours, and to about 0.03 electron. A positive imbalance makes Vzz more positive, but uneven p orbitals, which aren't counted, often outweigh it.", "The gradient at Pt1 and Pt2 is what is left of large parts that cancel.", "The gradient at Ni1, Ni2 and Ni3 is less sure than the known error says. In our repeats of gradients over 0.3 × 10²¹ V/m² that passed our other checks, our DFT code's and VASP's sizes differed by over a quarter at 17 of 48 sites of Ni, against 4% of the sites of most other elements.", "At Ni1, Ni2 and Ni3, a coarser mesh of k-points may change the gradient by up to a quarter, or by 0.04 × 10²¹ V/m² where it is small.", "We haven't compared a gradient at Pt1 and Pt2 with measurement, so the known error doesn't cover it.", "The remaining notes are on the crystal's structure and ground state.", "Another structure of this formula, one from Alexandria in space group Cmcm, lies 12 meV per atom below the crystal."]}, "run_times": {"this_property": ["Our DFT code, r²SCAN single point with electric field gradients (12 atoms, 1,296 k-points, spin-polarised): 4.6 min on 16 vCPUs (Intel Xeon).", "Our DFT code, r²SCAN single point with electric field gradients on a coarser k-mesh as a check (12 atoms, 640 k-points, spin-polarised): 1.9 min on 16 vCPUs (Intel Xeon).", "Our DFT code, r²SCAN single point (12 atoms, 640 k-points, spin-polarised): 2.6 min on 16 vCPUs (Intel Xeon).", "Together these used 2.5 vCPU-hours."]}}